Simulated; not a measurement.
{"material": "Al₀.₅Ga₀.₅N/In₀.₂₅Al₀.₆₈₇₅Ga₀.₀₆₂₅N on GaN(0001)", "family": "junctions of wurtzite nitrides and oxides", "design": {"substrate": "GaN", "face": "0001", "first": "Al0.5Ga0.5N", "second": "In0.25Al0.6875Ga0.0625N"}, "junction": "Al₀.₅Ga₀.₅N/In₀.₂₅Al₀.₆₈₇₅Ga₀.₀₆₂₅N on GaN(0001)", "substrate": "GaN", "face": "0001", "method": "VASP 6.6.1, with our DFT code for larger cells. Each layer is strained to the substrate's lattice and relaxed in r²SCAN+rVV10. Its band edges are HSE06's, plus the shift that spin–orbit coupling gives the valence edge in r²SCAN. A superlattice of the two, relaxed in r²SCAN, lines them up. An alloy's conduction edge is the centre of its lowest unfolded valley. For the second layer, our DFT code then relaxed the small cell and several random ones of 256 atoms in r²SCAN+rVV10, under the same strain, and calculated their levels in HSE06. The random cells' mean edges take the place of the small cell's. They are lined up with that cell by the mean potential at their atoms. The two programs' energies are matched at the small cell's highest filled and lowest empty levels, and our DFT code's unfolded weights are scaled to match VASP's in the small cell. The superlattice, the spin–orbit shift and the structures that are shown are the small cell's.", "check_against_measurements": {"summary": "Against ten measured wurtzite junctions, all with GaN or ZnO as one side, changes in the barrier for holes were worse than predicting none. That comes from ScAlN on GaN, which missed a second-hand value (Jin et al., 2020, as quoted by Lonergan et al., 2026) by 0.79 eV. Our DFT code gives the same barrier within 0.01, and the cause is unchecked. Scandium was left out of these rules after that was seen. The other nine missed by 0.07 on average, where their measured barriers average only 0.11 and none is over 0.25, so they miss the bar too. Of four barriers for electrons, two came out at about half the measured value, and one at over twice it. Larger barriers are unchecked, and the gaps weren't scored.", "properties": {"barrier for electrons": {"bar": "missed, with only four measured junctions against the six needed, which were 0.18 eV off on barriers that average 0.33", "least_change_taken_as_resolved": "0.35 eV"}, "barrier for holes": {"bar": "missed, with an error in a change of 0.25 eV, or 0.09 without one junction with scandium, where predicting no change has 0.17 and the bar is half of that", "least_change_taken_as_resolved": "0.35 eV"}}, "failed": {"barrier for holes, counting one junction with scandium, which was then left out of the family": "an error in a change of 0.25 eV, against a bar of 0.09 and 0.17 for predicting no change"}}, "limits": "The atoms are at rest and the interfaces abrupt. Each layer is taken as coherent and uniform, whether or not it could be grown so. This method's gaps are mostly too small, by up to about 0.3 eV in cubic III–V compounds, 0.5 in cubic II–VI ones and 0.9 in ZnO, so it can close a narrow gap that is really open. On this polar face the layers' polarisation gives them fields. The barriers are the steps at the interfaces, without those. In the second layer, the small cell lines indium up in a chain, which tends to lift and split its top valence levels. That is why the edges are from larger cells. The splitting and the structures that are shown, the superlattice's too, have the chain, and aren't the random alloy's. The random cells' standard errors are only from the scatter between them, and their edges aren't known to have converged with their size. In the second layer, the highest level of some random cells is a tail state with little of Γ's weight, and their band itself lies lower. The alloy of the first layer has only its small cell. An alloy's small cell can split its top valence bands without any strain, which lifts its valence edge. The small cell also mixes the valleys, so the conduction edge can lie 0.3 eV or more above the cell's lowest level, and is then uncertain by about 0.1. The line-up is the mean over two cuts of the alloy's cell, of which the first is shown. The check against measurements was made without the larger cells, so it doesn't test that step.", "definition": "A barrier is the step in energy that a carrier meets in passing from the first layer into the second, as the mean of the superlattice's two interfaces. For electrons it is the second layer's conduction edge less the first's, and for holes the first layer's valence edge less the second's.", "barriers_eV": {"HSE06": {"electrons": -0.63, "holes": -0.035}, "HSE06 with spin–orbit coupling": {"electrons": -0.63, "holes": -0.034}}, "alignment_as_calculated": "of type I, with both carriers in the second layer, though its smaller barrier is near enough to zero for the method's error to change the type", "fields_along_0001_in_the_superlattices_layers_MV_per_cm": [1.6, -2.9], "first_layer": {"material": "Al0.5Ga0.5N", "cell": "one special quasirandom structure of 32 atoms", "unstrained_a_by_Vegards_law_A": 3.142, "mean_strain_in_plane_percent": 1.27, "strain_along_growth_axis_percent": -0.5, "mean_tensile_stress_in_plane_GPa": 6.0, "mean_bond_lengths_A": {"Al–N": 1.906, "Ga–N": 1.957}, "band_gap_eV": {"HSE06": 4.12, "HSE06 with spin–orbit coupling": 4.121}, "HSE06_valleys_above_conduction_edge_eV": {"Γ": [0.0], "U": [1.61, 1.62, 1.62], "K": [2.23], "M": [2.25, 2.27, 2.3]}, "r2SCAN_splitting_of_top_two_valence_bands_by_strain_and_the_cells_low_symmetry_eV": 0.084, "structure_before_relaxing": {"cell_A": [[6.364, 0.0, 0.0], [-3.182, 5.511, 0.0], [0.0, 0.0, 10.075]], "symbols": ["Al", "N", "Al", "N", "Ga", "N", "Ga", "N", "Al", "N", "Al", "N", "Ga", "N", "Ga", "N", "Al", "N", "Ga", "N", "Al", "N", "Ga", "N", "Ga", "N", "Al", "N", "Ga", "N", "Al", "N"], "positions_A": [[0.0, 1.837, 1.259], [0.0, 1.837, 3.149], [1.591, 0.919, 3.778], [1.591, 0.919, 0.63], [0.0, 1.837, 6.297], [0.0, 1.837, 8.186], [1.591, 0.919, 8.816], [1.591, 0.919, 5.667], [-1.591, 4.593, 1.259], [-1.591, 4.593, 3.149], [0.0, 3.674, 3.778], [0.0, 3.674, 0.63], [-1.591, 4.593, 6.297], [-1.591, 4.593, 8.186], [0.0, 3.674, 8.816], [0.0, 3.674, 5.667], [3.182, 1.837, 1.259], [3.182, 1.837, 3.149], [4.773, 0.919, 3.778], [4.773, 0.919, 0.63], [3.182, 1.837, 6.297], [3.182, 1.837, 8.186], [4.773, 0.919, 8.816], [4.773, 0.919, 5.667], [1.591, 4.593, 1.259], [1.591, 4.593, 3.149], [3.182, 3.674, 3.778], [3.182, 3.674, 0.63], [1.591, 4.593, 6.297], [1.591, 4.593, 8.186], [3.182, 3.674, 8.816], [3.182, 3.674, 5.667]]}, "structure_after_relaxing": {"cell_A": [[6.364, 0.0, 0.0], [-3.182, 5.511, 0.0], [0.0, 0.0, 10.101]], "symbols": ["Al", "N", "Al", "N", "Ga", "N", "Ga", "N", "Al", "N", "Al", "N", "Ga", "N", "Ga", "N", "Al", "N", "Ga", "N", "Al", "N", "Ga", "N", "Ga", "N", "Al", "N", "Ga", "N", "Al", "N"], "positions_A": [[0.003, 1.836, 1.266], [0.034, 1.854, 3.161], [1.595, 0.919, 3.743], [1.593, 0.917, 0.713], [0.009, 1.838, 6.275], [0.005, 1.837, 8.224], [1.597, 0.92, 8.846], [1.63, 0.937, 5.647], [-1.597, 4.591, 1.264], [-1.597, 4.592, 3.171], [-0.006, 3.673, 3.743], [-0.037, 3.654, 0.701], [-1.593, 4.594, 6.276], [-1.627, 4.577, 8.237], [-0.005, 3.676, 8.846], [-0.002, 3.676, 5.636], [3.18, 1.844, 1.257], [3.146, 1.862, 3.148], [4.768, 0.926, 3.761], [4.771, 0.96, 0.695], [3.174, 1.842, 6.285], [3.175, 1.879, 8.19], [4.765, 0.925, 8.831], [4.736, 0.938, 5.715], [1.6, 4.587, 1.256], [1.596, 4.553, 3.208], [3.188, 3.669, 3.759], [3.223, 3.651, 0.635], [1.595, 4.584, 6.285], [1.625, 4.571, 8.251], [3.185, 3.668, 8.833], [3.185, 3.631, 5.653]]}}, "second_layer": {"material": "In0.25Al0.6875Ga0.0625N", "cell": "one special quasirandom structure of 32 atoms, and 12 random cells of 256 for its edges", "unstrained_a_by_Vegards_law_A": 3.217, "mean_strain_in_plane_percent": -1.09, "strain_along_growth_axis_percent": 1.03, "mean_tensile_stress_in_plane_GPa": -3.9, "mean_bond_lengths_A": {"Al–N": 1.904, "Ga–N": 1.959, "In–N": 2.099}, "band_gap_eV": {"HSE06": 3.456, "HSE06 with spin–orbit coupling": 3.457}, "standard_errors_of_the_random_cells_mean_eV": {"valence_edge": 0.021, "conduction_edge": 0.006, "gap": 0.026}, "small_cells_HSE06_valleys_above_its_own_conduction_edge_eV": {"Γ": [0.0], "U": [1.88, 1.84, 1.85], "K": [2.31], "M": [2.73, 2.69, 2.66]}, "small_cells_r2SCAN_splitting_of_top_two_valence_bands_by_strain_and_its_low_symmetry_eV": 0.135, "small_cells_own_highest_level_above_the_valence_edge_eV": 0.034, "structure_before_relaxing": {"cell_A": [[6.364, 0.0, 0.0], [-3.182, 5.511, 0.0], [0.0, 0.0, 10.406]], "symbols": ["In", "N", "Al", "N", "Al", "N", "Al", "N", "In", "N", "Al", "N", "Al", "N", "Al", "N", "Al", "N", "Al", "N", "In", "N", "Ga", "N", "Al", "N", "Al", "N", "Al", "N", "In", "N"], "positions_A": [[0.0, 1.837, 1.301], [0.0, 1.837, 3.252], [1.591, 0.919, 3.902], [1.591, 0.919, 0.65], [0.0, 1.837, 6.504], [0.0, 1.837, 8.455], [1.591, 0.919, 9.105], [1.591, 0.919, 5.853], [-1.591, 4.593, 1.301], [-1.591, 4.593, 3.252], [0.0, 3.674, 3.902], [0.0, 3.674, 0.65], [-1.591, 4.593, 6.504], [-1.591, 4.593, 8.455], [0.0, 3.674, 9.105], [0.0, 3.674, 5.853], [3.182, 1.837, 1.301], [3.182, 1.837, 3.252], [4.773, 0.919, 3.902], [4.773, 0.919, 0.65], [3.182, 1.837, 6.504], [3.182, 1.837, 8.455], [4.773, 0.919, 9.105], [4.773, 0.919, 5.853], [1.591, 4.593, 1.301], [1.591, 4.593, 3.252], [3.182, 3.674, 3.902], [3.182, 3.674, 0.65], [1.591, 4.593, 6.504], [1.591, 4.593, 8.455], [3.182, 3.674, 9.105], [3.182, 3.674, 5.853]]}, "structure_after_relaxing": {"cell_A": [[6.364, 0.0, 0.0], [-3.182, 5.511, 0.0], [0.0, 0.0, 10.444]], "symbols": ["In", "N", "Al", "N", "Al", "N", "Al", "N", "In", "N", "Al", "N", "Al", "N", "Al", "N", "Al", "N", "Al", "N", "In", "N", "Ga", "N", "Al", "N", "Al", "N", "Al", "N", "In", "N"], "positions_A": [[0.018, 1.863, 1.312], [-0.001, 1.849, 3.448], [1.572, 0.913, 3.983], [1.722, 0.984, 0.512], [-0.006, 1.818, 6.498], [0.025, 1.846, 8.449], [1.599, 0.91, 9.08], [1.465, 0.86, 5.846], [-1.527, 4.6, 1.369], [-1.579, 4.586, 3.492], [0.005, 3.67, 4.014], [0.157, 3.763, 0.444], [-1.599, 4.607, 6.465], [-1.489, 4.663, 8.38], [0.014, 3.7, 9.003], [0.002, 3.666, 5.912], [3.169, 1.804, 1.345], [3.164, 1.812, 3.312], [4.773, 0.896, 3.917], [4.66, 0.837, 0.687], [3.196, 1.836, 6.493], [3.165, 1.73, 8.575], [4.768, 0.89, 9.142], [4.9, 0.845, 5.793], [1.564, 4.587, 1.347], [1.549, 4.582, 3.282], [3.154, 3.68, 3.909], [3.066, 3.603, 0.871], [1.59, 4.61, 6.458], [1.485, 4.642, 8.333], [3.164, 3.711, 9.187], [3.168, 3.819, 5.807]]}}, "superlattice_before_relaxing": {"cell_A": [[6.364, 0.0, 0.0], [-3.182, 5.511, 0.0], [0.0, 0.0, 30.818]], "symbols": ["Al", "N", "Al", "N", "Ga", "N", "Ga", "N", "Al", "N", "Al", "N", "Ga", "N", "Ga", "N", "Al", "N", "Ga", "N", "Al", "N", "Ga", "N", "Ga", "N", "Al", "N", "Ga", "N", "Al", "N", "Al", "N", "Al", "N", "Al", "N", "Al", "N", "Al", "N", "Ga", "N", "Ga", "N", "Al", "N", "In", "N", "Al", "N", "Al", "N", "Al", "N", "In", "N", "Al", "N", "Al", "N", "Al", "N", "Al", "N", "Al", "N", "In", "N", "Ga", "N", "Al", "N", "Al", "N", "Al", "N", "In", "N", "In", "N", "Al", "N", "In", "N", "Al", "N", "Al", "N", "Al", "N", "Al", "N", "Al", "N"], "positions_A": [[0.003, 1.836, 1.266], [0.034, 1.854, 3.161], [1.595, 0.919, 3.743], [1.593, 0.917, 0.713], [0.009, 1.838, 6.275], [0.005, 1.837, 8.224], [1.597, 0.92, 8.846], [1.63, 0.937, 5.647], [-1.597, 4.591, 1.264], [-1.597, 4.592, 3.171], [-0.006, 3.673, 3.743], [-0.037, 3.654, 0.701], [-1.593, 4.594, 6.276], [-1.627, 4.577, 8.237], [-0.005, 3.676, 8.846], [-0.002, 3.676, 5.636], [3.18, 1.844, 1.257], [3.146, 1.862, 3.148], [4.768, 0.926, 3.761], [4.771, 0.96, 0.695], [3.174, 1.842, 6.285], [3.175, 1.879, 8.19], [4.765, 0.925, 8.831], [4.736, 0.938, 5.715], [1.6, 4.587, 1.256], [1.596, 4.553, 3.208], [3.188, 3.669, 3.759], [3.223, 3.651, 0.635], [1.595, 4.584, 6.285], [1.625, 4.571, 8.251], [3.185, 3.668, 8.833], [3.185, 3.631, 5.653], [0.003, 1.836, 11.366], [0.034, 1.854, 13.262], [1.595, 0.919, 13.844], [1.593, 0.917, 10.814], [-1.597, 4.591, 11.365], [-1.597, 4.592, 13.272], [-0.006, 3.673, 13.844], [-0.037, 3.654, 10.802], [3.18, 1.844, 11.358], [3.146, 1.862, 13.249], [4.768, 0.926, 13.862], [4.771, 0.96, 10.796], [1.6, 4.587, 11.357], [1.596, 4.553, 13.309], [3.188, 3.669, 13.86], [3.223, 3.651, 10.735], [0.018, 1.863, 16.463], [-0.001, 1.849, 18.6], [1.572, 0.913, 19.135], [1.722, 0.984, 15.663], [-0.006, 1.818, 21.649], [0.025, 1.846, 23.601], [1.599, 0.91, 24.231], [1.465, 0.86, 20.997], [-1.527, 4.6, 16.52], [-1.579, 4.586, 18.643], [0.005, 3.67, 19.166], [0.157, 3.763, 15.595], [-1.599, 4.607, 21.616], [-1.489, 4.663, 23.532], [0.014, 3.7, 24.154], [0.002, 3.666, 21.063], [3.169, 1.804, 16.497], [3.164, 1.812, 18.463], [4.773, 0.896, 19.068], [4.66, 0.837, 15.839], [3.196, 1.836, 21.644], [3.165, 1.73, 23.727], [4.768, 0.89, 24.294], [4.9, 0.845, 20.944], [1.564, 4.587, 16.498], [1.549, 4.582, 18.433], [3.154, 3.68, 19.061], [3.066, 3.603, 16.022], [1.59, 4.61, 21.609], [1.485, 4.642, 23.484], [3.164, 3.711, 24.338], [3.168, 3.819, 20.958], [0.018, 1.863, 26.907], [-0.001, 1.849, 29.044], [1.572, 0.913, 29.579], [1.722, 0.984, 26.108], [-1.527, 4.6, 26.965], [-1.579, 4.586, 29.087], [0.005, 3.67, 29.61], [0.157, 3.763, 26.04], [3.169, 1.804, 26.941], [3.164, 1.812, 28.907], [4.773, 0.896, 29.513], [4.66, 0.837, 26.283], [1.564, 4.587, 26.943], [1.549, 4.582, 28.878], [3.154, 3.68, 29.505], [3.066, 3.603, 26.466]]}, "superlattice_after_relaxing": {"cell_A": [[6.364, 0.0, 0.0], [-3.182, 5.511, 0.0], [0.0, 0.0, 30.818]], "symbols": ["Al", "N", "Al", "N", "Ga", "N", "Ga", "N", "Al", "N", "Al", "N", "Ga", "N", "Ga", "N", "Al", "N", "Ga", "N", "Al", "N", "Ga", "N", "Ga", "N", "Al", "N", "Ga", "N", "Al", "N", "Al", "N", "Al", "N", "Al", "N", "Al", "N", "Al", "N", "Ga", "N", "Ga", "N", "Al", "N", "In", "N", "Al", "N", "Al", "N", "Al", "N", "In", "N", "Al", "N", "Al", "N", "Al", "N", "Al", "N", "Al", "N", "In", "N", "Ga", "N", "Al", "N", "Al", "N", "Al", "N", "In", "N", "In", "N", "Al", "N", "In", "N", "Al", "N", "Al", "N", "Al", "N", "Al", "N", "Al", "N"], "positions_A": [[-0.018, 1.82, 1.231], [0.016, 1.841, 3.131], [1.579, 0.907, 3.722], [1.581, 0.909, 0.678], [0.002, 1.832, 6.266], [0.003, 1.836, 8.217], [1.593, 0.916, 8.852], [1.62, 0.929, 5.628], [-1.617, 4.576, 1.228], [-1.613, 4.58, 3.141], [-0.023, 3.661, 3.725], [-0.045, 3.643, 0.672], [-1.603, 4.587, 6.266], [-1.629, 4.574, 8.229], [-0.011, 3.672, 8.852], [-0.013, 3.668, 5.618], [3.162, 1.827, 1.24], [3.134, 1.85, 3.128], [4.755, 0.917, 3.752], [4.744, 0.939, 0.631], [3.163, 1.835, 6.275], [3.169, 1.875, 8.182], [4.763, 0.924, 8.826], [4.727, 0.932, 5.704], [1.58, 4.577, 1.25], [1.581, 4.545, 3.194], [3.175, 3.658, 3.744], [3.187, 3.63, 0.61], [1.583, 4.576, 6.279], [1.619, 4.566, 8.246], [3.184, 3.665, 8.828], [3.174, 3.624, 5.639], [0.0, 1.834, 11.386], [0.031, 1.854, 13.288], [1.619, 0.934, 13.842], [1.594, 0.916, 10.825], [-1.601, 4.587, 11.384], [-1.599, 4.59, 13.3], [0.021, 3.689, 13.843], [-0.037, 3.654, 10.813], [3.188, 1.848, 11.357], [3.165, 1.873, 13.243], [4.756, 0.918, 13.898], [4.775, 0.962, 10.789], [1.609, 4.592, 11.354], [1.614, 4.564, 13.295], [3.176, 3.664, 13.897], [3.227, 3.652, 10.727], [0.028, 1.857, 16.493], [0.021, 1.861, 18.624], [1.597, 0.93, 19.134], [1.748, 1.005, 15.705], [0.009, 1.83, 21.641], [0.033, 1.853, 23.605], [1.604, 0.915, 24.238], [1.486, 0.87, 21.002], [-1.569, 4.604, 16.498], [-1.565, 4.602, 18.635], [0.03, 3.69, 19.149], [0.148, 3.766, 15.697], [-1.579, 4.619, 21.623], [-1.477, 4.669, 23.544], [0.021, 3.703, 24.171], [0.019, 3.682, 21.059], [3.184, 1.848, 16.488], [3.188, 1.849, 18.465], [4.795, 0.911, 19.065], [4.658, 0.859, 15.87], [3.214, 1.846, 21.654], [3.172, 1.737, 23.742], [4.777, 0.895, 24.3], [4.912, 0.853, 20.948], [1.597, 4.589, 16.466], [1.596, 4.593, 18.42], [3.18, 3.702, 19.087], [3.074, 3.608, 15.812], [1.602, 4.621, 21.618], [1.489, 4.645, 23.499], [3.172, 3.72, 24.345], [3.186, 3.833, 20.981], [0.014, 1.853, 26.939], [-0.012, 1.825, 29.092], [1.587, 0.91, 29.607], [1.714, 0.981, 26.118], [-1.536, 4.602, 26.984], [-1.6, 4.581, 29.116], [-0.009, 3.663, 29.613], [0.152, 3.755, 26.07], [3.165, 1.799, 26.938], [3.152, 1.797, 28.894], [4.736, 0.896, 29.545], [4.66, 0.832, 26.298], [1.562, 4.584, 26.961], [1.545, 4.576, 28.911], [3.145, 3.641, 29.519], [3.062, 3.602, 26.479]]}, "run_times": ["r²SCAN+rVV10 relaxation of the 32-atom cell in our DFT code (32 atoms): 26 s on 16 vCPUs (Intel Xeon).", "HSE06 levels of the 32-atom cell in our DFT code (32 atoms): 26 s on 16 vCPUs (Intel Xeon).", "r²SCAN+rVV10 relaxation of a random cell of 256 atoms in our DFT code, 12 runs (256 atoms): 116 to 851 s each on 32 vCPUs (AMD EPYC, Intel Xeon).", "HSE06 levels of a random cell of 256 atoms in our DFT code, 6 runs (256 atoms): 83 to 185 s each on 32 vCPUs (AMD EPYC, Intel Xeon).", "HSE06 levels of a random cell of 256 atoms in our DFT code, 6 runs (256 atoms): 15 to 18 s each on one H100."]}